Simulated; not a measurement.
{"film": "amorphous Ga–Zn oxide (Ga:Zn = 2:1)", "defect": "an oxygen vacancy", "method": "Plane-wave PAW DFT in VASP 6.6.1, with the potentials In_d, Ga_d_GW, Zn, O and H, at 450 eV, in a periodic amorphous cell of about 72 metal atoms, made self-consistent at the one k-point (¼, ¼, ¼). Each run begins with a rough one in PBEsol, which in a charged cell gives a BRMIX warning, as it starts from neutral atoms. Every run is a single point at a structure that r²SCAN relaxed in our DFT code, in a cell that a learned potential had quenched. A defect's structure is a minimum from a search about one site. It needn't be the lowest there, nor its charge the stable one. The cell has one defect for about 100 O, and a uniform background cancels any charge. Its O are matched to the perfect film's by the least movement, which also names any vacant site, and a distance from the defect is from the nearest of that site and its H. The O K edge is the absorption of X-rays by one O's 1s electron, in the dipole approximation, as the mean of three polarisations. The cell is made self-consistent, without spin, with a whole 1s electron or half of one taken from that O and from the cell, in the meta-GGA r²SCAN or LAK. With that density held, the empty levels are found at four special k-points. A line's energy is its level, plus the cost in total energy of the whole hole in the same functional, plus one constant for each method, which puts crystalline ZnO's highest peak at 537.6 eV, the median of seven published spectra, which span 1.1 eV. Lines are Gaussians, 1 eV wide at half height, and there are no vibrations or excitations of a second electron. Everything is for 528 to 548 eV. The edge is where the cross-section first reaches 0.25 Mb, the mean energy is weighted by it, and a peak is a maximum that stands out by 3% of the highest. An initial-state shift is the depth of r²SCAN's 1s level with no hole, less the mean in the perfect cell. For that, the levels of the half of the atoms that lie furthest from the defect are aligned with the perfect cell's. The O is the hydroxyl's, or at a vacancy the one within 4 Å whose level the vacancy changes most, up or down. It's compared with the O at the same site of the perfect film. A film's spectrum would be the mean over all its O. The initial-state shifts aren't corrected for the charged defect's periodic images or background. In, Ga and Zn count as bonded to O within 2.65, 2.35 and 2.5 Å, and to H within 2.45, 2.2 and 2.25, and H to O within 1.3.", "film's_making": "The film is modelled by 8 cubic, periodic and stoichiometric cells of 168 atoms, with no surface and no hydrogen of their own. A learned potential cooled each from a melt, at 10 K/ps from 1,900 to 700 K, at no pressure. r²SCAN relaxed the cells to zero pressure, though a cube keeps a shear stress of about 1 GPa, and aged them: it put a vacancy (neutral, and +2) or a proton at each O, or a hydride beside each metal atom, relaxed, undid that and relaxed again, and kept any form that was over 0.04 eV lower with no O–O or metal–metal bond. A wider search can still find lower ones. A sputtered or ALD film isn't made so, and its structure may differ.", "known_errors": "At three sites in r²SCAN with a whole hole, a 3×3×3 mesh in place of the four k-points changed the cross-section by 1% on average, and moved the edge and peaks by at most 0.1 eV, though a faint peak can come or go. No larger cell was tried, and no second code has repeated a spectrum.", "lab_check": "Six measured peaks of crystalline β-Ga₂O₃, In₂O₃ and Mg(OH)₂ were compared with our nearest ones. On the scale that we had fixed beforehand, from the highest peaks of ZnO and MgO, r²SCAN's with a whole hole were 1.0 eV off on average, or 30% of the peaks' spacing, which misses our bar of 15%. That matched different peaks of MgO, so after seeing the spectra we set the scale here on ZnO alone. On it the miss is 0.5 eV (15%) with a whole hole in either functional, which is no fresh test. Half a hole does as well on the oxides, but gives no separate first peak in the hydroxide. The heights weren't checked, and we found no measured spectrum of a film like these or of a defect.", "series": "O K edges: oxygen vacancies in amorphous Ga–Zn oxide (Ga:Zn = 2:1)", "cell": {"name": "cell 7, site 88", "atoms_with_no_defect": "Ga48 Zn24 O96", "side_Å": 12.9, "film's_density_g/cm³": 5.08}, "charge": "+2", "metals_about_the_vacant_site_in_the_perfect_film": "Ga2Zn", "atoms_within_4_Å_of_the_defect_or_described_below,_by_their_numbers_in_this_cell,_xyz_in_Å": "the vacant site: 0.00 0.00 0.00; Zn 49: 2.10 0.47 -0.27; O 85: -1.44 2.17 -1.03; O 89: 1.99 -0.04 -2.02; O 79: -0.07 2.44 1.47; Ga 28: 0.14 2.88 -0.35; O 92: 2.58 -0.76 1.14; O 102: 0.20 -2.77 1.07; O 150: 2.05 2.39 0.07; O 151: -2.14 -1.41 2.04; Ga 31: 1.53 -2.08 2.19; Ga 36: -1.01 1.56 -2.85; Zn 56: 1.39 -1.79 -2.55; O 83: 0.64 2.42 -2.46; O 94: 0.58 -1.05 3.40; O 123: 2.14 -2.69 -1.08; O 152: -3.60 0.37 -0.10; O 97: -0.42 -2.52 -2.64; Ga 8: -1.19 -0.58 3.43; O 82: -2.52 0.27 -2.75; O 87: -0.29 -0.01 -3.80; Ga 46: -1.36 -3.11 1.82; Ga 34: -1.66 -1.35 -3.32; Ga 19: -3.25 2.26 -0.39", "about_this_form": ["The film doesn't go back once this defect is undone, so its changes include a lasting rearrangement."], "O": "atom 82", "is": "the most changed O within 4 Å", "neighbours_(and_how_many_O_each_metal_has)": "Ga at 1.89 Å (4 O), Ga at 1.91 Å (5 O), Ga at 1.98 Å (5 O), Zn at 2.12 Å (4 O)", "from_the_defect_Å": 3.74, "in_the_perfect_film": "Ga at 1.89 Å (4 O), Ga at 1.91 Å (4 O), Ga at 1.92 Å (4 O), Zn at 2.41 Å (4 O)", "moved_from_there_Å": 0.65, "initial-state_shift_in_r²SCAN_eV": 0.04, "of_which_the_change_from_the_perfect_film_eV": -1.16, "absorption_in_the_perfect_film": {"cross-section_in_Mb_at_every_0.5_eV_from_528_eV": {"r²SCAN, whole hole": "0.00 0.00 0.00 0.00 0.00 0.00 0.00 0.00 0.01 0.06 0.12 0.25 0.54 0.98 1.44 1.74 1.69 1.23 0.88 0.85 0.91 0.88 0.75 0.62 0.53 0.49 0.51 0.48 0.39 0.33 0.32 0.33 0.32 0.28 0.26 0.27 0.27 0.29 0.30 0.29 0.28", "r²SCAN, half a hole": "0.00 0.00 0.00 0.00 0.00 0.00 0.00 0.00 0.02 0.06 0.13 0.24 0.39 0.63 0.98 1.42 1.72 1.46 1.14 1.17 1.31 1.29 1.11 0.90 0.71 0.70 0.74 0.65 0.52 0.47 0.45 0.44 0.38 0.34 0.34 0.34 0.34 0.35 0.33 0.32 0.33", "LAK, whole hole": "0.00 0.00 0.00 0.00 0.00 0.00 0.00 0.00 0.02 0.07 0.13 0.28 0.59 1.03 1.43 1.68 1.59 1.15 0.85 0.81 0.85 0.82 0.72 0.60 0.51 0.47 0.49 0.46 0.38 0.33 0.31 0.31 0.29 0.26 0.25 0.26 0.27 0.29 0.29 0.28 0.29"}, "peaks_in_eV_(and_Mb)": {"r²SCAN, whole hole": "535.7 (1.78), 538.1 (0.92)", "r²SCAN, half a hole": "536.0 (1.72), 538.2 (1.33), 540.9 (0.74)", "LAK, whole hole": "535.6 (1.70)"}, "edge_eV": {"r²SCAN, whole hole": 533.5, "r²SCAN, half a hole": 533.54, "LAK, whole hole": 533.43}, "mean_energy_eV": {"r²SCAN, whole hole": 538.55, "r²SCAN, half a hole": 539.06, "LAK, whole hole": 538.5}}, "absorption_with_the_defect": {"cross-section_in_Mb_at_every_0.5_eV_from_528_eV": {"r²SCAN, whole hole": "0.00 0.00 0.00 0.00 0.00 0.00 0.00 0.01 0.03 0.10 0.25 0.48 0.76 1.11 1.41 1.28 0.96 0.74 0.74 0.76 0.68 0.63 0.64 0.62 0.64 0.63 0.59 0.65 0.67 0.65 0.63 0.54 0.47 0.42 0.38 0.37 0.37 0.35 0.31 0.30 0.32", "r²SCAN, half a hole": "0.00 0.00 0.00 0.00 0.00 0.00 0.01 0.02 0.06 0.13 0.23 0.35 0.52 0.82 1.27 1.36 1.10 0.94 0.93 0.91 0.83 0.81 0.78 0.76 0.75 0.71 0.71 0.78 0.83 0.85 0.78 0.66 0.59 0.56 0.54 0.49 0.46 0.41 0.37 0.37 0.39", "LAK, whole hole": "0.00 0.00 0.00 0.00 0.00 0.00 0.00 0.01 0.05 0.13 0.29 0.51 0.75 1.09 1.37 1.22 0.87 0.68 0.72 0.73 0.65 0.63 0.61 0.58 0.62 0.60 0.55 0.60 0.64 0.64 0.61 0.53 0.46 0.40 0.37 0.36 0.35 0.35 0.32 0.30 0.33"}, "peaks_in_eV_(and_Mb)": {"r²SCAN, whole hole": "535.1 (1.42), 537.3 (0.77), 541.8 (0.67)", "r²SCAN, half a hole": "535.3 (1.39), 542.4 (0.85)", "LAK, whole hole": "535.1 (1.37), 537.3 (0.74), 540.1 (0.62), 542.1 (0.64)"}, "edge_eV": {"r²SCAN, whole hole": 532.99, "r²SCAN, half a hole": 533.1, "LAK, whole hole": 532.89}, "mean_energy_eV": {"r²SCAN, whole hole": 539.14, "r²SCAN, half a hole": 539.59, "LAK, whole hole": 539.12}}, "change_from_the_perfect_film_eV": {"edge": {"r²SCAN, whole hole": -0.51, "r²SCAN, half a hole": -0.45, "LAK, whole hole": -0.54}, "mean energy": {"r²SCAN, whole hole": 0.59, "r²SCAN, half a hole": 0.53, "LAK, whole hole": 0.62}}, "run_times": ["r²SCAN ground state, with core levels and field gradients, in VASP, 2 runs (167 to 168 atoms): 550 to 568 s each on 16 vCPUs (AMD EPYC, Intel Xeon).", "r²SCAN single point with a core hole, and its absorption at that density, in VASP, 2 runs (167 to 168 atoms): 1,788 to 2,076 s each on 16 vCPUs (AMD EPYC).", "r²SCAN single point with half a core hole, and its absorption at that density, in VASP, 2 runs (167 to 168 atoms): 1,642 to 2,130 s each on 16 vCPUs (AMD EPYC).", "LAK single point with a core hole, and its absorption at that density, in VASP, 2 runs (167 to 168 atoms): 1,423 to 1,751 s each on 16 vCPUs (AMD EPYC).", "LAK ground state, with core levels and field gradients, in VASP, 2 runs (167 to 168 atoms): 528 to 659 s each on 16 vCPUs (AMD EPYC, Intel Xeon)."]}